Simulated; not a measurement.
{"formula": "La4CoAu", "space_group": "C2/c", "property": "orbital make-up of the electronic states", "method": {"name": "r²SCAN, with Löwdin's projections of the states", "program": "our DFT code", "known_error": "In our tests on 61 crystals, our DFT code and VASP agreed within 0.05 eV on a centre and 1 point on a share nine times in ten, but another choice of orbitals often changes a share by 10 to 60% of itself, and typically moves a centre by 0.1 eV, or by 0.3 for an early metal's d and 0.7 for a metal's p."}, "notes": ["Our DFT code projects the states on free atoms' orbitals, made orthogonal by Löwdin's method, and our own script averages over energy, so counts and shares are approximate.", "A shell's centre is the mean energy of the middle 80% of its filled states, over all its element's atoms, and its marks are the means around their 10% and 90% points. Its count includes its share of the bonds, so a formally empty shell has one too.", "Energies are from the Fermi level, and states are counted down to −12 eV, or −17 for La 5d. A shell may have gaps between its marks, so its centre is a mean and needn't be a level. Weight in a distant band can pull a mark far out, and the centre too.", "Densities of states are of both spins, and are converged to about 5%, except beside narrow peaks and in dips. Those at the Fermi level are averaged over about 0.1 eV, so beside a steep edge they take in its tail.", "The rest of the states lies in shells that aren't named, such as most elements' outer s, or in no orbital, as between the atoms. Most metals' empty p shells aren't projected on, so their neighbours' counts and shares take in part of that weight.", "The d shell of La is wide enough to take in part of the neighbours' states, so its weight in the filled states and at the Fermi level can be too high.", "The f shell of La is empty in the free atom, so its count is mixed in from other states, and its weight in the filled states and at the Fermi level depends much on the projection.", "These states are calculated without spin–orbit coupling, which would split Au 5d.", "The remaining notes are on the crystal's structure and ground state.", "r²SCAN puts the magnetic metals Cr, Fe and Co too low in energy beside many of their compounds, so one that has been made can seem unstable, most of all where that element is among its competing phases."], "caution": "The crystal's structure or ground state is in some doubt; see the notes after the results.", "structure": {"cell": {"a": 9.2, "b": 14.31, "c": 7.114, "beta": 127.24}, "sites": [["La", "8f", 0.1631, 0.2213, 0.1751], ["La", "8f", 0.2353, 0.0266, 0.7552], ["Co", "4e", 0, 0.0997, 0.25], ["Au", "4e", 0, 0.625, 0.25]], "relaxed_in": "r²SCAN", "starting_structure": "a calculated one from the Alexandria database"}, "values": {"filled_shells": {"La 5d": {"electrons_per_atom": 2.3, "centre_eV": -1.45, "lower_mark_eV": -3.9, "upper_mark_eV": -0.2}, "La 4f": {"electrons_per_atom": 0.2, "centre_eV": -1.46, "lower_mark_eV": -4.0, "upper_mark_eV": -0.2}, "Co 3d": {"electrons_per_atom": 7.9, "centre_eV": -1.88, "lower_mark_eV": -2.3, "upper_mark_eV": -1.2}, "Au 5d": {"electrons_per_atom": 9.5, "centre_eV": -5.13, "lower_mark_eV": -5.2, "upper_mark_eV": -5.0}}, "states_at_the_fermi_level_per_eV_per_atom": 0.98, "mean_states_per_eV_per_atom_in_ranges_from_the_fermi_level": {"−1.5 to 0 eV": 0.87, "−0.3 to 0 eV": 1.03, "0 to 0.3 eV": 1.19, "0 to 1.5 eV": 1.44}, "shares_at_the_fermi_level_percent": {"La 5d": 70, "La 4f": 7, "Co 3d": 5, "Au 5d": 1, "the rest": 16}, "states_at_the_fermi_level_per_eV_per_atom_of_its_element": {"La 5d": 1.03, "La 4f": 0.099, "Co 3d": 0.32, "Au 5d": 0.085}}, "ground_state": {"method": "r²SCAN", "program": "our DFT code", "energy_above_hull_meV_per_atom": 75, "magnetic_order": "none"}, "notes_on_the_results": {"notes": ["Within 1.5 eV of the Fermi level the density of states, per eV and atom and averaged over about 0.1 eV, is highest (1.95) at the upper end of that range. Within 1.5 eV of the Fermi level it is lowest (0.73) at −0.60 eV.", "The remaining notes are on the crystal's structure and ground state.", "Started from a learned potential's guess instead, DFT relaxes the crystal into another form, with space group C2/c and 29.35 Å³ per atom, which is 16 meV per atom lower, and which the energy above the hull doesn't count."]}, "run_times": {"this_property": ["Our DFT code, r²SCAN single point with density of states (12 atoms, 6×6×6 k-mesh, 11×11×11 k-mesh for the density of states): 1.8 min on 16 vCPUs (AMD EPYC)."]}}